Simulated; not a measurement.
{"formula": "Cs2SnSe3", "space_group": "C2/m", "property": "Seebeck coefficient against doping and temperature", "of": {"carriers": "holes"}, "method": {"name": "Boltzmann equation at a constant relaxation time, on HSE06's bands with spin–orbit coupling, as our own script fitted them to its levels and r²SCAN's", "program": "The DFT code and BoltzTraP2 26.3.1", "known_error": "In our only tests with gaps over 1 eV in r²SCAN, on three oxides and TiCoSb, whose gaps reach 2.2 eV, it fell short of all 14 measured coefficients, typically by a third."}, "notes": ["BoltzTraP2 interpolated the bands from 124 k-points that symmetry leaves distinct, and misses further points near the edges by about 2 meV.", "Each mass is that of one parabolic band with as many holes and the same conductivity or Seebeck coefficient.", "While one sign of carrier conducts, the coefficient depends on how the relaxation time changes with energy, and not on its length. The second set of values has scattering in proportion to the density of states, which in doped crystals missed measurements by more, nearly always falling short, and sometimes had the wrong sign.", "The highest power factor is sought among the dopings of 10¹⁷ to 10²¹ per cm³ that give the coefficient the carriers' own sign, and leave the Fermi level within 0.5 eV of the gap.", "Doping only moves the Fermi level in the static crystal's bands, which is crude at 10²¹ per cm³. Phonon drag and polarons are left out, and whether the crystal can be so doped or so heated isn't calculated.", "The remaining notes are on the crystal's structure and ground state.", "The gap in r²SCAN+rVV10 is typically 20 to 30% too narrow, by our tests."], "caution": "Some of these results are doubtful; see the notes after them.", "structure": {"cell": {"a": 14.515, "b": 7.469, "c": 10.479, "beta": 123.91}, "sites": [["Cs", "4i", 0.0863, 0, 0.3662], ["Cs", "4i", 0.3054, 0, 0.1792], ["Sn", "4i", 0.3794, 0, 0.8106], ["Se", "4g", 0, 0.2424, 0], ["Se", "4i", 0.1948, 0, 0.7707], ["Se", "4i", 0.3901, 0, 0.5834]], "relaxed_in": "r²SCAN+rVV10", "starting_structure": "a measured one from the Crystallography Open Database"}, "values": {"net_doping_per_cm3": [1e+18, 1e+19, 1e+20, 1e+21], "seebeck_coefficient_microvolt_per_K": {"300 K": [631, 433, 242, 68], "600 K": [712, 514, 316, 126], "900 K": [758, 559, 361, 167]}, "seebeck_coefficient_with_scattering_by_density_of_states_microvolt_per_K": {"300 K": [523, 327, 150, 24], "600 K": [644, 446, 251, 71], "900 K": [703, 504, 307, 115]}, "seebeck_coefficient_by_axis_microvolt_per_K": {"best conducting": {"300 K": [634, 436, 244, 66], "600 K": [710, 512, 314, 122], "900 K": [754, 555, 357, 162]}, "second": {"300 K": [596, 399, 216, 73], "600 K": [707, 509, 313, 134], "900 K": [769, 571, 374, 187]}, "third": {"300 K": [635, 439, 255, 113], "600 K": [766, 568, 372, 193], "900 K": [814, 615, 417, 223]}}, "conductivity_over_relaxation_time_1e18_per_ohm_m_s": {"300 K": [0.021, 0.2, 1.9, 12], "600 K": [0.011, 0.11, 1.1, 8.2], "900 K": [0.007, 0.07, 0.69, 5.7]}, "conductivity_over_relaxation_time_by_axis_1e18_per_ohm_m_s": {"best conducting": {"300 K": [0.055, 0.54, 5.2, 33], "600 K": [0.03, 0.3, 2.9, 22], "900 K": [0.018, 0.18, 1.8, 15]}, "second": {"300 K": [0.0054, 0.053, 0.46, 2.6], "600 K": [0.0025, 0.025, 0.24, 1.8], "900 K": [0.0016, 0.016, 0.16, 1.3]}, "third": {"300 K": [0.0018, 0.018, 0.16, 1.2], "600 K": [0.0013, 0.013, 0.12, 1.1], "900 K": [0.001, 0.01, 0.1, 0.95]}}, "fermi_level_below_the_valence_band_top_eV": {"300 K": [-0.12, -0.06, 0.0, 0.09], "600 K": [-0.32, -0.2, -0.08, 0.06], "900 K": [-0.55, -0.37, -0.19, 0.0]}, "conductivity_mass_in_electron_masses": {"300 K": [1.4, 1.4, 1.5, 2.3], "600 K": [2.5, 2.5, 2.6, 3.4], "900 K": [4.0, 4.0, 4.1, 5.0]}, "seebeck_mass_in_electron_masses": {"300 K": [2.9, 2.9, 2.9, 2.3], "600 K": [2.7, 2.7, 2.7, 2.4], "900 K": [2.6, 2.6, 2.6, 2.4]}, "highest_power_factor_over_relaxation_time_1e10_W_per_m_K2_s": {"300 K": 13, "600 K": 16, "900 K": 16}, "doping_at_that_power_factor_per_cm3": {"300 K": 2e+20, "600 K": 4e+20, "900 K": 7e+20}, "seebeck_coefficient_at_that_power_factor_microvolt_per_K": {"300 K": 175, "600 K": 191, "900 K": 196}, "gap_of_these_bands_eV": 2.75}, "ground_state": {"method": "r²SCAN+rVV10", "program": "dft", "energy_above_hull_meV_per_atom": 0, "magnetic_order": "none"}, "notes_on_the_results": {"notes": ["The bands are r²SCAN's, corrected by a fit to HSE06's own levels at 48 k-points. Near the edges the fit misses a point that is left out of it by about 8 meV, on average.", "The bands have a gap of 2.75 eV, against a gap of 2.27 eV in r²SCAN with spin–orbit coupling.", "Within 0.3 eV of their top, the valence bands have maxima at Γ (one valley), at Γ (one valley, 0.04 eV lower), at Γ (one valley, 0.19 eV lower), at the zone-boundary point k = (0, 0, 0.5) (one valley, 0.21 eV lower) and further off at other points. Here k is in the reciprocal axes of the conventional cell. Near the valence band's top the fit misses one of HSE06's own levels by 27 meV, so a valley there may be only the fit's, and the holes' masses and coefficients may be well off. Valleys with a barrier of under 15 meV between them count as one.", "The values without an axis are for grains of all orientations side by side. In so low a symmetry the axes are the conductivity's principal ones, which are found anew at each doping and temperature. It can conduct under 5% as well along the third as it does at best, so the coefficient there is of little use."]}, "run_times": {"this_property": ["r²SCAN single point, 2 runs (12 atoms): 8 s (24 k-points) and 13 s (96 k-points) on 4 vCPUs.", "r²SCAN single point with band energies, 3 runs (12 atoms, 24 k-points): from 14 s (bands at 17 k-points) to 24 s (bands at 60 k-points) on 4 vCPUs, summing to 53 s.", "r²SCAN+SOC single point with band energies, 6 runs (12 atoms, 24 k-points): from 9 s (bands at 4 k-points) to 52 s (bands at 86 k-points) on 16 vCPUs, summing to 3.0 min.", "Gaussian-process model of a hybrid's correction to the bands, 4 runs: 1 to 2 s each on 4 vCPUs (Intel Xeon), summing to 6 s.", "HSE06+SOC single point with band energies, 4 runs (12 atoms, 12 k-points, light settings): from 45 s (bands at 9 k-points) to 2.7 min (bands at 12 k-points) on 32 vCPUs, summing to 6.3 min.", "BoltzTraP2, band interpolation and Boltzmann transport (12 atoms, 13 bands, 124 irreducible k-points): 4 s on 4 vCPUs (Intel Xeon).", "BoltzTraP2, band interpolation and search for valleys (12 atoms, 13 bands, 124 irreducible k-points): 3 s on 4 vCPUs (Intel Xeon).", "Together these used 4.3 vCPU-hours."]}}